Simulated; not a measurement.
{"formula": "KBa2V2F11", "space_group": "C2/m", "property": "orbital make-up of the electronic states", "method": {"name": "r²SCAN+U (U = 1 eV on V), with Löwdin's projections of the states", "program": "our DFT code", "known_error": "In our tests on eleven compounds of Cr to Ni, VASP's U, which acts on other orbitals than our DFT code's, gave the d states 1 to 9 points more of the valence edge, in one made the lowest empty state another band's, and moved the d states' centre up by up to 0.4 eV and the anion's p down by up to 0.6 in the five where those were compared, while another choice of orbitals often changes a share by 10 to 60% of itself."}, "notes": ["Our DFT code projects the states on free atoms' orbitals, made orthogonal by Löwdin's method, and our own script averages over energy, so counts and shares are approximate.", "A shell's centre is the mean energy of the middle 80% of its filled states, over all its element's atoms, and its marks are the means around their 10% and 90% points. Its count includes its share of the bonds, so a formally empty shell has one too.", "What a shell has below the lowest energy that is counted, as in the 2s bands of N, O and F, is left out, so its count can be short.", "Energies are from the valence-band top, and states are counted down to −12 eV, or −17 for K 3p and Ba 5p. A shell may have gaps between its marks, so its centre is a mean and needn't be a level. Weight in a distant band can pull a mark far out, and the centre too.", "The U lowers the filled states of the shell that it acts on and raises the empty ones, so these figures depend on its size.", "The shares of the highest filled and the lowest empty state are means over any states that are degenerate with them. Those within 0.3 eV can differ, since a flatter band nearby can outweigh that state.", "The rest of the states lies in shells that aren't named, such as most elements' outer s, or in no orbital, as between the atoms. Most metals' empty p shells aren't projected on, so their neighbours' counts and shares take in part of that weight.", "The empty d shell of Ba is projected on for the shares, and not for the counts.", "The d shell of Ba is wide enough to take in part of the neighbours' states, so its weight in the filled states can be too high.", "These states are calculated without spin–orbit coupling, which would split Ba 5p.", "The remaining notes are on the crystal's structure and ground state.", "In our tests on five chlorides and bromides, the gap in r²SCAN with a U was up to 1.5 eV too narrow. We have tested no fluoride, whose gap may be several eV too narrow.", "r²SCAN+U can choose the wrong magnetic order, or give one to a crystal that really has none.", "With a U, an order of the d orbitals can distort a crystal far more than it really does."], "caution": "The crystal's structure or ground state is in some doubt; see the notes after the results.", "values": {"filled_shells": {"K 3p": {"electrons_per_atom": 6.0, "centre_eV": -12.93, "lower_mark_eV": -13.0, "upper_mark_eV": -12.9}, "Ba 5p": {"electrons_per_atom": 5.9, "centre_eV": -11.88, "lower_mark_eV": -12.1, "upper_mark_eV": -10.8}, "V 3d": {"electrons_per_atom": 3.0, "centre_eV": -2.38, "lower_mark_eV": -5.9, "upper_mark_eV": 0.0}, "F 2p": {"electrons_per_atom": 5.7, "centre_eV": -4.69, "lower_mark_eV": -5.8, "upper_mark_eV": -3.8}}, "shares_within_0.3_eV_of_the_valence_band_top_percent": {"V 3d": 81, "F 2p": 17, "the rest": 1}, "shares_within_0.3_eV_of_the_conduction_band_bottom_percent": {"V 3d": 87, "F 2p": 11, "Ba 5d": 1, "the rest": 1}, "shares_of_the_highest_filled_state_percent": {"V 3d": 81, "F 2p": 18, "the rest": 1}, "shares_of_the_lowest_empty_state_percent": {"V 3d": 87, "F 2p": 10, "Ba 5d": 1, "the rest": 2}}, "structure": {"cell": {"a": 16.687, "b": 5.813, "c": 5.842, "beta": 108.68}, "sites": [["K", "2a", 0, 0, 0], ["Ba", "4i", 0.2503, 0, 0.7537], ["V", "4i", 0.3779, 0, 0.3672], ["F", "2d", 0, 0.5, 0.5], ["F", "4i", 0.2524, 0, 0.2348], ["F", "8j", 0.1265, 0.2661, 0.8674], ["F", "8j", 0.135, 0.2684, 0.4118]], "relaxed_in": "r²SCAN+U (U = 1 eV on V)", "starting_structure": "a calculated one, made by putting other elements into a structure from the Materials Project or the Crystallography Open Database and relaxing it with the learned potential PET-OMat"}, "ground_state": {"method": "r²SCAN+U", "program": "our DFT code", "energy_above_hull_meV_per_atom": 34, "magnetic_order": "antiferromagnetic"}, "notes_on_the_results": {"notes": ["The highest energy at which K 3p holds most of the states is −12.87 eV, and the next band begins 0.65 eV above that. The highest energy at which Ba 5p holds most of the states is −11.67 eV, and the next band begins 5.15 eV above that.", "The remaining notes are on the crystal's structure and ground state.", "The crystal's relaxation began in space group I4/mmm with 16 atoms in the primitive cell, and didn't keep that symmetry.", "The electrons with a U may settle in several states, and this is the lowest that a search found in this cell."]}, "run_times": {"this_property": ["Our DFT code, r²SCAN+U single point with density of states, 2 runs (16 atoms, 5×5×5 k-mesh, 10×10×10 k-mesh for the density of states, spin-polarised): 1.8 to 4.8 min each on 16 vCPUs.", "Of these, the runs added for the analysis of the shells (methods run: r²SCAN+U) used 29 vCPU-minutes.", "Of these, the runs added for the analysis of the band edges (methods run: r²SCAN+U) used 76 vCPU-minutes.", "A calculation may also rest on runs that weren't added for it."]}}